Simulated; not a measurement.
{"material": "amorphous P₂Si₂O₉ on Si", "family": "amorphous insulators on silicon, germanium and other cubic channels", "design": {"channel": "Si", "host": "P", "guest": "Si", "share": 0.5, "nitrogen": 0}, "what": "one periodic stack of amorphous P₂Si₂O₉ and Si(001), with two interfaces", "formula": "O106P20Si108", "method": "A stack is periodic, with two abrupt interfaces on Si(001), and has no native oxide, interlayer, hydrogen or fixed charge. The insulator has just enough extra anions to take the electrons of the faces' cut bonds. The insulator was melted and quenched between the faces by the learned potential PET-MAD, with every mass set to 25 u, under restraints that keep the channel whole, its back bonds free of anions, the anions apart and the film unpolarised. Then r²SCAN relaxed it for up to about eight steps at one k-point, with the channel's inner planes held, and lined up the two sides by the potentials at their atoms. The insulator's edges are medians over 6 cells of the glass alone, which PET-MAD quenched and r²SCAN relaxed. They are from PBE0 with 1/ε∞ of exact exchange, in one snapshot of PET-MAD's zero-point and 300 K vibrations. The channel's edges are HSE06's at r²SCAN's lattice, with the valence edge raised as spin–orbit coupling raises r²SCAN's. The code is our DFT code, but for the channel's lattice and spin–orbit shift and the glass's ε∞, which are VASP's.", "check_against_measurements": {"summary": "This method failed its check, against internal photoemission from one group on 12 channels and photoemission from seven groups on silicon. Between channels, a change in the insulator's conduction edge over the channel's valence edge was 0.68 eV off (root mean square), where 0.5 was allowed and predicting no change gives 0.70. A change of insulator was 0.69 eV off for electrons, against 0.64, and 0.87 for holes, against 0.92. Without silica, both were about twice as far off as predicting no change. Against internal photoemission, the conduction edges of insulators other than silica lay 0.5 eV too low on silicon, on average, and 0.5 eV too high on germanium. Barriers for holes were 0.7 eV too high on average, and Al₂O₃'s and HfO₂'s on silicon 0.9 to 2.3 eV too high. Nine of the alloy channels weren't compared, SiGe among them. The channel's gap, which the barrier for electrons subtracts, is unchecked, as are the density, the permittivity and the bonds.", "properties": {}}, "caveats": ["The potential feels no long-range field, and it sets where the ions near the interface end up, and so the interface's dipole. Melting eight pairs again in r²SCAN moved their mean barriers by up to 0.7 eV, and the standard errors leave that out.", "A stack has a gap if r²SCAN gives it over 0.3 eV at its one k-point. The others are averaged in, and the mean is unsound if they are the majority.", "By our own rule, a cell is partly crystallised if its cations' strongest Bragg peak is over half a perfect crystal's. Glassy ones have 0.15 to 0.4 of it, and some lie between.", "The hybrid's gaps of these glasses can miss those of real films by about 2 eV either way. Silica's is 9.9 eV against a measured 8.9 (Afanas'ev and Stesmans, 2000)."], "against_photoemission": "This very pair wasn't compared. In the check's Si₀.₆Hf₀.₄O₂ on Si, the insulator's conduction edge over the channel's valence edge is 0.28 eV above one group's measured value, and the barrier for holes is 1.22 eV above one group's measured value. In the check's SiO₂ on Si, the insulator's conduction edge over the channel's valence edge is 0.11 eV below the median of 3 series of measurements (whose values span 0.2 eV), and the barrier for holes is 1.13 eV above the median of 5 series of measurements (whose values span 0.5 eV). This design may miss by another amount.", "this_stack": {"electron_barrier_ev": 2.654, "hole_barrier_ev": 5.426, "r2scan_gap_at_one_k_point_ev": 0.927}, "mean_of_all_stacks": {"electron_barrier_ev": 2.805, "hole_barrier_ev": 5.279, "percent_with_a_gap": 60.0}, "partly_crystallised": false, "strongest_bragg_peak_of_the_cations": 0.166, "mean_atom_of_the_channel_faces": {"bonds_to_insulator_anions": 2.062, "bonds_to_insulator_cations": 0.062, "bonds_along_the_face": 0.0, "share_with_under_four_bonds": 0.0}, "largest_force_left_ev_angstrom": 0.068, "quench_ps": 13.8, "structure_from_learned_potential": {"lattice_angstrom": [[10.88, 0.0, 0.0], [0.0, 10.88, 0.0], [0.0, 0.0, 33.328]], "sites_fractional": [["Si", 0.0369, 0.0315, 0.4156], ["Si", 0.2539, 0.251, 0.4122], ["Si", 0.014, 0.522, 0.4085], ["Si", 0.2177, 0.7237, 0.4053], ["Si", 0.5262, 0.0181, 0.4087], ["Si", 0.7287, 0.2252, 0.4071], ["Si", 0.4669, 0.4692, 0.4053], ["Si", 0.754, 0.7615, 0.4065], ["Si", 0.1241, 0.3732, 0.3704], ["Si", 0.3748, 0.1231, 0.3699], ["Si", 0.1168, 0.8773, 0.3694], ["Si", 0.3689, 0.6218, 0.367], ["Si", 0.6217, 0.3708, 0.3673], ["Si", 0.8801, 0.1186, 0.3711], ["Si", 0.6242, 0.8774, 0.366], ["Si", 0.8714, 0.6243, 0.3674], ["Si", 0.998, 0.2498, 0.3286], ["Si", 0.2499, 0.9973, 0.3283], ["Si", 0.9959, 0.7523, 0.327], ["Si", 0.2455, 0.4961, 0.3266], ["Si", 0.4973, 0.2458, 0.3267], ["Si", 0.7545, 0.0006, 0.327], ["Si", 0.4969, 0.7488, 0.3272], ["Si", 0.7476, 0.4974, 0.3271], ["Si", 0.125, 0.125, 0.2856], ["Si", 0.375, 0.375, 0.2856], ["Si", 0.125, 0.625, 0.2856], ["Si", 0.375, 0.875, 0.2856], ["Si", 0.625, 0.125, 0.2856], ["Si", 0.875, 0.375, 0.2856], ["Si", 0.625, 0.625, 0.2856], ["Si", 0.875, 0.875, 0.2856], ["Si", 0.0, 0.0, 0.2448], ["Si", 0.25, 0.25, 0.2448], ["Si", 0.0, 0.5, 0.2448], ["Si", 0.25, 0.75, 0.2448], ["Si", 0.5, 0.0, 0.2448], ["Si", 0.75, 0.25, 0.2448], ["Si", 0.5, 0.5, 0.2448], ["Si", 0.75, 0.75, 0.2448], ["Si", 0.125, 0.375, 0.204], ["Si", 0.375, 0.125, 0.204], ["Si", 0.125, 0.875, 0.204], ["Si", 0.375, 0.625, 0.204], ["Si", 0.625, 0.375, 0.204], ["Si", 0.875, 0.125, 0.204], ["Si", 0.625, 0.875, 0.204], ["Si", 0.875, 0.625, 0.204], ["Si", 0.0, 0.25, 0.1632], ["Si", 0.25, 0.0, 0.1632], ["Si", 0.0, 0.75, 0.1632], ["Si", 0.25, 0.5, 0.1632], ["Si", 0.5, 0.25, 0.1632], ["Si", 0.75, 0.0, 0.1632], ["Si", 0.5, 0.75, 0.1632], ["Si", 0.75, 0.5, 0.1632], ["Si", 0.125, 0.125, 0.1224], ["Si", 0.375, 0.375, 0.1224], ["Si", 0.125, 0.625, 0.1224], ["Si", 0.375, 0.875, 0.1224], ["Si", 0.625, 0.125, 0.1224], ["Si", 0.875, 0.375, 0.1224], ["Si", 0.625, 0.625, 0.1224], ["Si", 0.875, 0.875, 0.1224], ["Si", 0.0, 0.9965, 0.0837], ["Si", 0.2527, 0.2547, 0.0811], ["Si", 0.0074, 0.4922, 0.0802], ["Si", 0.254, 0.7443, 0.0823], ["Si", 0.5067, 0.9962, 0.0829], ["Si", 0.7589, 0.2427, 0.0829], ["Si", 0.4971, 0.5018, 0.081], ["Si", 0.7529, 0.7462, 0.0796], ["Si", 0.1358, 0.3731, 0.0351], ["Si", 0.3842, 0.1267, 0.0447], ["Si", 0.1215, 0.8681, 0.0453], ["Si", 0.3783, 0.63, 0.0375], ["Si", 0.6246, 0.3642, 0.0468], ["Si", 0.8867, 0.1191, 0.0409], ["Si", 0.6282, 0.8761, 0.039], ["Si", 0.8833, 0.6168, 0.04], ["Si", 0.0452, 0.2038, 0.0008], ["Si", 0.2511, 0.9987, 0.0116], ["Si", 0.0248, 0.7305, 0.0009], ["Si", 0.2356, 0.5295, 0.9944], ["Si", 0.5354, 0.2183, 0.004], ["Si", 0.7453, 0.0155, 0.9994], ["Si", 0.4648, 0.7973, 0.9992], ["Si", 0.7454, 0.4855, 0.0077], ["O", 0.8015, 0.465, 0.6655], ["P", 0.7924, 0.813, 0.4757], ["O", 0.2776, 0.0029, 0.4827], ["P", 0.9103, 0.3701, 0.9462], ["O", 0.2229, 0.068, 0.7085], ["O", 0.5352, 0.5278, 0.8305], ["Si", 0.9131, 0.8979, 0.9312], ["P", 0.5282, 0.2238, 0.5305], ["O", 0.7789, 0.2401, 0.84], ["O", 0.1755, 0.7488, 0.545], ["O", 0.3961, 0.3466, 0.8957], ["O", 0.4597, 0.1104, 0.9049], ["O", 0.5799, 0.9598, 0.7728], ["O", 0.2727, 0.5966, 0.4972], ["O", 0.3707, 0.65, 0.5644], ["O", 0.3683, 0.0406, 0.6458], ["O", 0.2848, 0.7982, 0.4413], ["O", 0.0481, 0.6876, 0.6802], ["O", 0.6496, 0.5823, 0.9877], ["Si", 0.2688, 0.1449, 0.497], ["O", 0.1192, 0.9915, 0.8484], ["O", 0.1529, 0.4825, 0.7062], ["O", 0.3801, 0.605, 0.6669], ["O", 0.1338, 0.1436, 0.5192], ["O", 0.639, 0.118, 0.9895], ["O", 0.9189, 0.3276, 0.75], ["O", 0.8087, 0.9703, 0.957], ["O", 0.5036, 0.8477, 0.6417], ["O", 0.971, 0.7957, 0.9607], ["O", 0.5794, 0.7232, 0.5783], ["Si", 0.3806, 0.4859, 0.9121], ["O", 0.91, 0.3471, 0.5108], ["Si", 0.7294, 0.0072, 0.6133], ["P", 0.1356, 0.8661, 0.5709], ["O", 0.6971, 0.6022, 0.7166], ["O", 0.5232, 0.4999, 0.5945], ["O", 0.7172, 0.9093, 0.7076], ["O", 0.521, 0.5166, 0.4484], ["O", 0.9675, 0.9144, 0.6737], ["O", 0.2898, 0.495, 0.9501], ["O", 0.8534, 0.3468, 0.9037], ["O", 0.1282, 0.4675, 0.8722], ["O", 0.6283, 0.1218, 0.4226], ["P", 0.7452, 0.3231, 0.872], ["O", 0.3664, 0.8961, 0.9139], ["O", 0.0233, 0.9888, 0.9162], ["O", 0.627, 0.659, 0.7841], ["Si", 0.5838, 0.4754, 0.4894], ["P", 0.5861, 0.6543, 0.7412], ["O", 0.4904, 0.7481, 0.8531], ["P", 0.6925, 0.5367, 0.6727], ["O", 0.4829, 0.9407, 0.4491], ["O", 0.042, 0.1941, 0.8794], ["O", 0.8573, 0.8288, 0.8918], ["O", 0.041, 0.933, 0.5434], ["Si", 0.0216, 0.0477, 0.5103], ["O", 0.5365, 0.7761, 0.7271], ["P", 0.8486, 0.391, 0.475], ["O", 0.3429, 0.6353, 0.8039], ["P", 0.4318, 0.6342, 0.8411], ["Si", 0.7394, 0.0498, 0.5206], ["O", 0.1368, 0.1396, 0.4131], ["O", 0.9744, 0.471, 0.8155], ["Si", 0.3596, 0.8884, 0.4697], ["O", 0.8685, 0.7552, 0.5063], ["O", 0.3673, 0.3943, 0.703], ["Si", 0.1779, 0.1422, 0.747], ["O", 0.7937, 0.3813, 0.9743], ["O", 0.8505, 0.0758, 0.6287], ["Si", 0.24, 0.9846, 0.8186], ["O", 0.6602, 0.6498, 0.6473], ["O", 0.8535, 0.8513, 0.4334], ["O", 0.3962, 0.1674, 0.5235], ["O", 0.1503, 0.0982, 0.99], ["O", 0.7285, 0.6501, 0.9187], ["P", 0.5088, 0.6009, 0.5665], ["O", 0.3636, 0.3671, 0.4109], ["Si", 0.9002, 0.4567, 0.7731], ["P", 0.44, 0.5111, 0.6906], ["O", 0.8812, 0.0932, 0.519], ["O", 0.2719, 0.2432, 0.4619], ["O", 0.5514, 0.5815, 0.5225], ["Si", 0.4949, 0.2526, 0.9144], ["O", 0.7972, 0.1283, 0.7561], ["O", 0.2074, 0.289, 0.7398], ["Si", 0.8189, 0.6883, 0.8826], ["O", 0.4983, 0.9878, 0.7024], ["O", 0.2314, 0.0853, 0.906], ["O", 0.3544, 0.8998, 0.9931], ["O", 0.7081, 0.0176, 0.5664], ["P", 0.4935, 0.9836, 0.6561], ["O", 0.7443, 0.6669, 0.8402], ["P", 0.357, 0.0142, 0.8942], ["O", 0.1645, 0.676, 0.7506], ["Si", 0.2241, 0.0191, 0.6624], ["O", 0.9913, 0.4761, 0.9509], ["O", 0.9308, 0.4727, 0.4469], ["O", 0.2404, 0.9396, 0.5845], ["O", 0.9709, 0.2449, 0.959], ["O", 0.7545, 0.4808, 0.7879], ["O", 0.7321, 0.4735, 0.4839], ["O", 0.2345, 0.8491, 0.8001], ["P", 0.6057, 0.9226, 0.7319], ["O", 0.9519, 0.5625, 0.7432], ["P", 0.045, 0.5441, 0.8494], ["O", 0.3489, 0.5715, 0.8733], ["O", 0.5688, 0.4578, 0.6762], ["O", 0.0334, 0.1324, 0.7601], ["O", 0.6273, 0.1418, 0.5071], ["P", 0.9092, 0.1822, 0.7412], ["O", 0.7219, 0.9307, 0.4909], ["O", 0.517, 0.5312, 0.9251], ["O", 0.0195, 0.0017, 0.464], ["O", 0.6008, 0.0548, 0.637], ["O", 0.7952, 0.2854, 0.4474], ["O", 0.2043, 0.8713, 0.6661], ["O", 0.1965, 0.2954, 0.6623], ["P", 0.2978, 0.6944, 0.5255], ["O", 0.6929, 0.7292, 0.453], ["O", 0.0582, 0.8069, 0.6067], ["O", 0.7355, 0.8602, 0.6215], ["O", 0.9435, 0.6078, 0.8762], ["O", 0.6348, 0.2826, 0.8996], ["Si", 0.6044, 0.6335, 0.9448], ["O", 0.7173, 0.4605, 0.8594], ["O", 0.5274, 0.7553, 0.9565], ["O", 0.3577, 0.012, 0.8474], ["P", 0.6792, 0.5531, 0.8211], ["P", 0.2225, 0.3608, 0.6991], ["O", 0.5292, 0.3438, 0.5039], ["O", 0.3796, 0.8058, 0.511], ["Si", 0.0686, 0.8165, 0.6565], ["Si", 0.2106, 0.7048, 0.7952], ["O", 0.1391, 0.6422, 0.9889], ["Si", 0.0756, 0.6047, 0.7192], ["O", 0.9392, 0.1642, 0.695], ["O", 0.1013, 0.0778, 0.6414], ["Si", 0.9628, 0.0591, 0.6602], ["O", 0.4852, 0.2762, 0.9622], ["O", 0.2476, 0.0912, 0.7859], ["O", 0.1149, 0.6257, 0.4228], ["Si", 0.6209, 0.7697, 0.6221], ["P", 0.0961, 0.0747, 0.8864], ["O", 0.5575, 0.2378, 0.5729], ["O", 0.1061, 0.6581, 0.8271], ["O", 0.4801, 0.5582, 0.7354]]}, "structure_after_r2scan": {"lattice_angstrom": [[10.88, 0.0, 0.0], [0.0, 10.88, 0.0], [0.0, 0.0, 33.328]], "sites_fractional": [["Si", 0.0324, 0.0352, 0.4126], ["Si", 0.2509, 0.2542, 0.4099], ["Si", 0.0101, 0.5248, 0.4063], ["Si", 0.214, 0.7255, 0.4036], ["Si", 0.5228, 0.0205, 0.4068], ["Si", 0.7251, 0.2276, 0.405], ["Si", 0.4646, 0.4712, 0.4035], ["Si", 0.7507, 0.7656, 0.4043], ["Si", 0.1208, 0.3766, 0.3694], ["Si", 0.3725, 0.1248, 0.3691], ["Si", 0.1139, 0.8791, 0.3686], ["Si", 0.3667, 0.6242, 0.3665], ["Si", 0.6199, 0.3737, 0.3664], ["Si", 0.8767, 0.1217, 0.37], ["Si", 0.6202, 0.8793, 0.3647], ["Si", 0.8682, 0.6271, 0.3664], ["Si", 0.9977, 0.2506, 0.3278], ["Si", 0.2494, 0.9974, 0.3277], ["Si", 0.9958, 0.753, 0.3262], ["Si", 0.2451, 0.4969, 0.326], ["Si", 0.497, 0.2457, 0.3261], ["Si", 0.754, 0.001, 0.3262], ["Si", 0.4956, 0.7478, 0.3263], ["Si", 0.7471, 0.4976, 0.3263], ["Si", 0.125, 0.125, 0.2856], ["Si", 0.375, 0.375, 0.2856], ["Si", 0.125, 0.625, 0.2856], ["Si", 0.375, 0.875, 0.2856], ["Si", 0.625, 0.125, 0.2856], ["Si", 0.875, 0.375, 0.2856], ["Si", 0.625, 0.625, 0.2856], ["Si", 0.875, 0.875, 0.2856], ["Si", 0.0, 0.0, 0.2448], ["Si", 0.25, 0.25, 0.2448], ["Si", 0.0, 0.5, 0.2448], ["Si", 0.25, 0.75, 0.2448], ["Si", 0.5, 0.0, 0.2448], ["Si", 0.75, 0.25, 0.2448], ["Si", 0.5, 0.5, 0.2448], ["Si", 0.75, 0.75, 0.2448], ["Si", 0.125, 0.375, 0.204], ["Si", 0.375, 0.125, 0.204], ["Si", 0.125, 0.875, 0.204], ["Si", 0.375, 0.625, 0.204], ["Si", 0.625, 0.375, 0.204], ["Si", 0.875, 0.125, 0.204], ["Si", 0.625, 0.875, 0.204], ["Si", 0.875, 0.625, 0.204], ["Si", 0.0, 0.25, 0.1632], ["Si", 0.25, 0.0, 0.1632], ["Si", 0.0, 0.75, 0.1632], ["Si", 0.25, 0.5, 0.1632], ["Si", 0.5, 0.25, 0.1632], ["Si", 0.75, 0.0, 0.1632], ["Si", 0.5, 0.75, 0.1632], ["Si", 0.75, 0.5, 0.1632], ["Si", 0.125, 0.125, 0.1224], ["Si", 0.375, 0.375, 0.1224], ["Si", 0.125, 0.625, 0.1224], ["Si", 0.375, 0.875, 0.1224], ["Si", 0.625, 0.125, 0.1224], ["Si", 0.875, 0.375, 0.1224], ["Si", 0.625, 0.625, 0.1224], ["Si", 0.875, 0.875, 0.1224], ["Si", 0.9991, 0.9975, 0.083], ["Si", 0.2529, 0.2552, 0.0807], ["Si", 0.0067, 0.4932, 0.0799], ["Si", 0.2522, 0.7464, 0.0821], ["Si", 0.5055, 0.9981, 0.0825], ["Si", 0.7579, 0.2438, 0.0824], ["Si", 0.4967, 0.5026, 0.0808], ["Si", 0.7515, 0.7476, 0.0795], ["Si", 0.1362, 0.3752, 0.0343], ["Si", 0.3842, 0.129, 0.0434], ["Si", 0.1217, 0.8708, 0.0442], ["Si", 0.3779, 0.6334, 0.0372], ["Si", 0.6233, 0.3652, 0.0456], ["Si", 0.8867, 0.122, 0.0396], ["Si", 0.6273, 0.8783, 0.0383], ["Si", 0.8834, 0.6203, 0.0397], ["Si", 0.0458, 0.2068, 0.999], ["Si", 0.2509, 0.0016, 0.0099], ["Si", 0.025, 0.7325, 0.0001], ["Si", 0.2353, 0.5343, 0.9947], ["Si", 0.5353, 0.2198, 0.0022], ["Si", 0.7432, 0.0189, 0.9991], ["Si", 0.4623, 0.8013, 0.9989], ["Si", 0.7467, 0.4878, 0.0076], ["O", 0.7554, 0.487, 0.6538], ["P", 0.7853, 0.8215, 0.4734], ["O", 0.2708, 0.0097, 0.48], ["P", 0.9083, 0.3731, 0.9441], ["O", 0.1899, 0.084, 0.708], ["O", 0.5267, 0.5443, 0.8275], ["Si", 0.9107, 0.9009, 0.9312], ["P", 0.5187, 0.2319, 0.5285], ["O", 0.7738, 0.262, 0.8342], ["O", 0.1683, 0.7544, 0.5447], ["O", 0.3929, 0.356, 0.8936], ["O", 0.4447, 0.1178, 0.8997], ["O", 0.5576, 0.9856, 0.7684], ["O", 0.261, 0.6055, 0.4945], ["O", 0.3634, 0.6503, 0.5613], ["O", 0.3419, 0.0684, 0.6443], ["O", 0.2788, 0.8029, 0.4396], ["O", 0.035, 0.7059, 0.6795], ["O", 0.6499, 0.5822, 0.9865], ["Si", 0.2591, 0.1508, 0.495], ["O", 0.1058, 0.9834, 0.8468], ["O", 0.1137, 0.484, 0.6992], ["O", 0.3393, 0.6257, 0.6701], ["O", 0.1251, 0.1476, 0.5177], ["O", 0.639, 0.1211, 0.9864], ["O", 0.8986, 0.3469, 0.7458], ["O", 0.8052, 0.9722, 0.9561], ["O", 0.47, 0.8729, 0.635], ["O", 0.9695, 0.7965, 0.9593], ["O", 0.5659, 0.7375, 0.5751], ["Si", 0.381, 0.4934, 0.9121], ["O", 0.9095, 0.3478, 0.5083], ["Si", 0.705, 0.0239, 0.6112], ["P", 0.1257, 0.8739, 0.5689], ["O", 0.6775, 0.6094, 0.7136], ["O", 0.5232, 0.5128, 0.5931], ["O", 0.7017, 0.9545, 0.7035], ["O", 0.5198, 0.5221, 0.4464], ["O", 0.9475, 0.9295, 0.6697], ["O", 0.2919, 0.5, 0.95], ["O", 0.8408, 0.3446, 0.9027], ["O", 0.125, 0.4756, 0.8658], ["O", 0.6249, 0.1244, 0.4209], ["P", 0.738, 0.3302, 0.8696], ["O", 0.3398, 0.9082, 0.9109], ["O", 0.0207, 0.9927, 0.9159], ["O", 0.6236, 0.683, 0.782], ["Si", 0.5812, 0.481, 0.4874], ["P", 0.579, 0.6779, 0.7401], ["O", 0.476, 0.7648, 0.8494], ["P", 0.652, 0.5555, 0.6686], ["O", 0.4772, 0.9446, 0.4474], ["O", 0.0136, 0.1858, 0.8717], ["O", 0.8579, 0.8361, 0.8904], ["O", 0.0324, 0.9366, 0.5404], ["Si", 0.0123, 0.0533, 0.5079], ["O", 0.54, 0.7995, 0.7223], ["P", 0.846, 0.3921, 0.4729], ["O", 0.328, 0.6409, 0.8042], ["P", 0.4207, 0.647, 0.8405], ["Si", 0.7289, 0.0563, 0.5181], ["O", 0.1341, 0.1411, 0.4098], ["O", 0.9636, 0.482, 0.812], ["Si", 0.3526, 0.8943, 0.4677], ["O", 0.8621, 0.7683, 0.5046], ["O", 0.3353, 0.4291, 0.7131], ["Si", 0.1461, 0.1551, 0.7473], ["O", 0.7969, 0.3844, 0.9738], ["O", 0.8251, 0.0932, 0.6272], ["Si", 0.2228, 0.9865, 0.8158], ["O", 0.6077, 0.6767, 0.6495], ["O", 0.8469, 0.859, 0.4312], ["O", 0.3878, 0.175, 0.5208], ["O", 0.1509, 0.1014, 0.987], ["O", 0.7262, 0.6598, 0.9185], ["P", 0.5036, 0.6095, 0.5638], ["O", 0.3636, 0.3681, 0.4106], ["Si", 0.8835, 0.4728, 0.7712], ["P", 0.4071, 0.5399, 0.6948], ["O", 0.8714, 0.0969, 0.5173], ["O", 0.2592, 0.2491, 0.46], ["O", 0.5499, 0.5892, 0.5204], ["Si", 0.4875, 0.2566, 0.9117], ["O", 0.7638, 0.1578, 0.7519], ["O", 0.1744, 0.3026, 0.7401], ["Si", 0.8146, 0.6971, 0.8824], ["O", 0.4753, 0.0039, 0.6982], ["O", 0.2163, 0.1045, 0.8986], ["O", 0.3534, 0.9033, 0.99], ["O", 0.6936, 0.0242, 0.5639], ["P", 0.4662, 0.006, 0.6521], ["O", 0.735, 0.679, 0.8403], ["P", 0.3393, 0.0249, 0.8902], ["O", 0.1595, 0.6667, 0.748], ["Si", 0.1988, 0.0434, 0.6612], ["O", 0.9861, 0.4819, 0.9435], ["O", 0.926, 0.4742, 0.4446], ["O", 0.2286, 0.9498, 0.5826], ["O", 0.9745, 0.2502, 0.9558], ["O", 0.7398, 0.4959, 0.7871], ["O", 0.7291, 0.4738, 0.4828], ["O", 0.2203, 0.8553, 0.7936], ["P", 0.5895, 0.9509, 0.7278], ["O", 0.9331, 0.5799, 0.7411], ["P", 0.0357, 0.5532, 0.8462], ["O", 0.3461, 0.5828, 0.874], ["O", 0.5279, 0.4796, 0.6764], ["O", 0.0009, 0.1465, 0.7595], ["O", 0.6182, 0.151, 0.5049], ["P", 0.8821, 0.2018, 0.7389], ["O", 0.7109, 0.9384, 0.488], ["O", 0.5199, 0.5361, 0.9226], ["O", 0.0118, 0.0097, 0.4615], ["O", 0.574, 0.0756, 0.6328], ["O", 0.7912, 0.2866, 0.4458], ["O", 0.185, 0.8944, 0.664], ["O", 0.2104, 0.302, 0.6635], ["P", 0.2883, 0.7006, 0.5235], ["O", 0.6895, 0.7334, 0.4509], ["O", 0.0462, 0.8167, 0.6048], ["O", 0.7068, 0.8778, 0.6218], ["O", 0.9347, 0.6117, 0.8735], ["O", 0.6252, 0.28, 0.8936], ["Si", 0.6027, 0.638, 0.9449], ["O", 0.706, 0.4711, 0.8594], ["O", 0.5217, 0.7577, 0.9553], ["O", 0.3431, 0.0152, 0.843], ["P", 0.6711, 0.5643, 0.8222], ["P", 0.2033, 0.3735, 0.7001], ["O", 0.5199, 0.353, 0.5027], ["O", 0.3696, 0.8129, 0.5098], ["Si", 0.0527, 0.8327, 0.6543], ["Si", 0.1986, 0.7094, 0.7925], ["O", 0.1357, 0.6426, 0.9857], ["Si", 0.0584, 0.6139, 0.7166], ["O", 0.9175, 0.1791, 0.6932], ["O", 0.0768, 0.0997, 0.6391], ["Si", 0.9388, 0.0753, 0.6578], ["O", 0.4845, 0.2755, 0.9594], ["O", 0.2174, 0.0991, 0.7848], ["O", 0.1118, 0.627, 0.4211], ["Si", 0.59, 0.7905, 0.6195], ["P", 0.0795, 0.0755, 0.8828], ["O", 0.5473, 0.2455, 0.5709], ["O", 0.0898, 0.6708, 0.8237], ["O", 0.4614, 0.5938, 0.7361]]}, "definitions": "The barrier for holes is the channel's valence edge less the insulator's, and that for electrons is the insulator's conduction edge less the channel's. By our own rule, the glass's valence edge passes over one filled level for every 20 anions, which in oxides usually puts it 0.2 to 0.7 eV under the highest, and with nitrogen can put it further. Its conduction edge passes over up to as many empty levels that are spread over fewer than ten atoms.", "run_times": ["r²SCAN and HSE06 on the channel's crystal in our DFT code (8 atoms): 26 s on 16 vCPUs (Intel Xeon).", "melt, quench and vibrations of the glass with PET-MAD, 6 runs (117 atoms): 1,514 to 3,008 s each on 4 vCPUs (AMD EPYC, Intel Xeon).", "r²SCAN relaxation of the glass in our DFT code, 6 runs (117 atoms): 183 to 1,057 s each on 16 vCPUs (AMD EPYC).", "levels of the glass in our DFT code, once with HSE06 and twice with dielectric-dependent PBE0, 6 runs (117 atoms): 254 to 480 s each on 16 vCPUs (AMD EPYC).", "melt and quench of the insulator on the channel with PET-MAD, 10 runs (234 atoms): 534 to 1,705 s each on 16 vCPUs (AMD EPYC, Intel Xeon).", "r²SCAN relaxation of the stack in our DFT code, 10 runs (234 atoms): 142 to 452 s each on 16 vCPUs (AMD EPYC, Intel Xeon)."]}